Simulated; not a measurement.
{"formula": "Pd5Se2", "space_group": "C2/c", "property": "relaxed structure and formation energy", "method": {"name": "r²SCAN", "program": "dft", "known_error": "On compounds other than oxides and halides in our tests, it missed measured formation enthalpies by 0.06 eV per atom and volumes by 1.6% on average. Its competing phases and elements may have used any of our builds. Put on one zero, their energies agreed within 0.13 meV per atom in nine of ten, but about one magnetic run in fifty ended in another state."}, "notes": ["A learned potential took the relaxation's first steps, and DFT finished it. No distortion of lower symmetry was looked for, except any that an order of spins or orbitals brings, so the crystal may be unstable against one.", "The hull is built from a list of measured and predicted phases of these elements, in the same method. Most of those were relaxed by a learned potential and then loosely by DFT, which in a few left the potential's cell as it was.", "In our tests the cohesive energies of 22 transition metals missed by 0.4 eV per atom on average, and a compound carries its elements' errors in proportion.", "The states at the Fermi level are averaged over about 0.1 eV.", "A label such as Pd1 counts that element's sites, in the structure's order.", "The formation energy is relative to fcc Pd (ferromagnetic in r²SCAN, unlike the real metal; the moments lower that metal by about 10 meV per Pd atom) and trigonal Se.", "Our list of phases has no other structure of this formula, so none was compared."], "structure": {"cell": {"a": 13.715, "b": 6.074, "c": 5.536, "beta": 94.31}, "sites": [["Pd", "4e", 0, 0.1591, 0.25], ["Pd", "8f", 0.1024, 0.4484, 0.9536], ["Pd", "8f", 0.2198, 0.1538, 0.2577], ["Se", "8f", 0.1155, 0.1726, 0.6312]], "relaxed_in": "r²SCAN", "before_relaxation": {"source": "a calculated one from the Alexandria database", "space_group": "C2/c", "cell": {"a": 13.908, "b": 6.072, "c": 5.568, "beta": 93.27}, "sites": [["Pd", "4e", 0, 0.1558, 0.25], ["Pd", "8f", 0.1007, 0.4523, 0.9502], ["Pd", "8f", 0.2199, 0.1633, 0.2535], ["Se", "8f", 0.1159, 0.1684, 0.6329]]}}, "values": {"formation_energy_eV_per_atom": -0.203, "energy_above_hull_meV_per_atom": 38, "cohesive_energy_eV_per_atom": 3.85, "band_gap_eV": 0.0, "states_at_fermi_level_per_eV_per_atom": 0.52, "unenhanced_sommerfeld_coefficient_mJ_per_K2_per_mol_of_atoms": 1.23, "density_g_per_cm3": 9.97, "volume_Å3_per_atom": 16.42, "magnetic_order": "none", "dimensions_of_bonding": 3, "is_polar": false, "nearest_neighbours_Å": {"Pd–Se": 2.46}, "neighbours": {"Pd1": "4 Se (2 at 2.54 and 2 at 2.67 Å) and 6 Pd (2 at 2.85, 2 at 2.95 and 2 at 3.01 Å)", "Pd2": "2 Se at 2.46 and 2.50 Å (154° apart) and 9 Pd at 2.84 to 3.14 Å", "Pd3": "3 Se (1 at 2.51, 1 at 2.53 and 1 at 2.60 Å) and 11 Pd at 2.85 to 3.34 Å", "Se": "7 Pd at 2.46 to 2.67 Å"}, "lowest_mixture_of_other_formulas": [{"formula": "Pd7Se4", "space_group": "P2_12_12", "share_of_atoms": 0.524, "formation_energy_eV_per_atom": -0.302, "structure_is_from": "the Materials Project"}, {"formula": "Pd4Se", "space_group": "P-42_1c", "share_of_atoms": 0.476, "formation_energy_eV_per_atom": -0.174, "structure_is_from": "the Materials Project"}], "energy_above_that_mixture_meV_per_atom": 38}, "notes_on_the_results": {"notes": ["Through its 4 Se, Pd1 shares edges with 4 Pd, and corners with 16 Pd (Pd–Se–Pd 71 to 142°). Through its 2 Se, Pd2 shares corners with 12 Pd (Pd–Se–Pd 70 to 149°). Through its 3 Se, Pd3 shares edges with 2 Pd, and corners with 14 Pd (Pd–Se–Pd 70 to 149°).", "The relaxed crystal is itself among the listed phases, one from Alexandria.", "No lower state came from starting with parallel spins."]}, "run_times": {"relaxation_and_ground_state": ["The learned potential PET-MAD, first guess at the structure, which DFT may not use (14 atoms): 14 s on 4 vCPUs (AMD EPYC).", "r²SCAN single point, 5 runs (14 atoms): from 18 s (48 k-points, spin-polarised) to 63 s (144 k-points, spin-polarised, light settings) on 4 vCPUs, summing to 3.5 min.", "r²SCAN relaxation (14 atoms, 160 k-points, 6 steps): 17 s on 16 vCPUs (AMD EPYC).", "r²SCAN single point with band energies (14 atoms, 192 k-points, bands at 276 k-points): 23 s on 16 vCPUs (AMD EPYC).", "Together these used 26 vCPU-minutes."]}}